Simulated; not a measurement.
{"formula": "AlV2O4", "space_group": "I4_1/amd", "property": "surface energy and work function", "of": {"face": "(0 0 1)", "termination": "half a plane of Al, with V2O4 at 1.02 Å beneath it as cut"}, "method": {"name": "r²SCAN on a slab", "program": "dft", "known_error": "In our r²SCAN tests on four faces of Fe and Ni, work functions were 0.25 to 1.0 eV too low, and Fe's mean surface energy matched measurement; other magnets' are untested."}, "notes": ["The slab was started in the crystal's magnetic order, and no other was tried at the face.", "The surface stress is rough: in our test on one face of a metal, it went from 0.8 to 1.9 N/m with the mesh and the thickness.", "The moments are sizes, for each element's outermost atoms, however deep those lie. Each is within a sphere whose radius is about 0.4 of its atom's shortest bond, so a change in that bond at the face changes the value by that alone.", "The cut leaves half of one plane on each side, and a face that ends in a whole plane can have very different values.", "The cut breaks 11.7 V–O (2.05 Å) and 5.9 Al–O (1.78 Å) bonds per nm², for the two new faces together.", "In r²SCAN+U (U = 1 eV on V) the crystal is a metal. Here it's relaxed and cut without the U, since our slabs can't be started from the orbitals that it fills with one. The slab's d or f electrons may still have settled in other orbitals than the crystal's, which isn't checked directly.", "The slab's atoms weren't shaken in DFT, so any distortion that orders the orbitals at the face may have been missed. In our tests with a U on six faces whose ions have a choice of orbitals, shaking lowered two surface energies, by 12 and 23%.", "The slab is bare and stoichiometric. A learned potential (PET-OMat) chose its cut and starting positions, from which r²SCAN relaxed it. A reconstruction may have been missed, and no other thickness was tried.", "The remaining notes are on the crystal's structure and ground state.", "Without a U, r²SCAN can turn an insulating oxide or halide with moments into a metal.", "r²SCAN can give a metal moments that are too large, or that the real one lacks, and can choose the wrong order."], "caution": "The crystal's structure or ground state is in some doubt; see the notes after the results.", "structure": {"origin_choice": 2, "cell": {"a": 5.847, "c": 8.2}, "sites": [["Al", "4a", 0, 0.75, 0.125], ["V", "8d", 0, 0, 0.5], ["O", "16h", 0, -0.0014, 0.2496]], "relaxed_in": "r²SCAN", "starting_structure": "a calculated one from the Materials Project", "slab": {"atoms": 84, "thickness_A": 12.3, "surface_cell": {"a": 8.2, "b": 8.34, "gamma": 90.0}}}, "values": {"surface_energy_J_per_m2": 1.94, "work_function_eV": 4.31, "tensile_surface_stress_averaged_over_directions_N_per_m": 1.2, "outer_atoms_move_out_from_slab_middle_A": {"Al": 0.08}, "moment_within_spheres_of_topmost_atoms_μB": {"V": 1.47}, "their_moment_within_spheres_in_the_crystal_μB": {"V": 1.77}}, "ground_state": {"method": "r²SCAN", "program": "dft", "energy_above_hull_meV_per_atom": 0, "magnetic_order": "antiferromagnetic"}, "notes_on_the_results": {"notes": ["The slab has a gap of 0.17 eV, at whose middle the Fermi level is taken.", "Another cut of this face gives 1.96 J/m², as the mean of its two sides.", "Another cut of this face gives 2.0 J/m².", "The remaining notes are on the crystal's structure and ground state.", "The crystal's structure is within 0.1 Å of space group Fd-3m.", "In its magnetic order, a distortion strains the crystal by up to 0.8%, which is averaged out in the structure that is given."]}, "run_times": {"this_property": ["The learned potential PET-OMat, first guess at the structure, which DFT may not use (14 atoms): 10 s on 4 vCPUs (AMD EPYC).", "The learned potential PET-OMat, screening and relaxations of candidate slabs, 4 runs: from 1.7 min (at most 96 atoms, 1 face) to 4.2 min (at most 96 atoms, 12 faces) on 16 vCPUs, summing to 10 min.", "r²SCAN relaxation in a fixed cell, with its SCF unconverged, 2 runs (spin-polarised, cell with vacuum): 24 min (84 atoms, 25 k-points) and 28 min (42 atoms, 49 k-points, 1 step) on 16 vCPUs (AMD EPYC).", "r²SCAN relaxation in a fixed cell, 2 runs (spin-polarised, cell with vacuum): 26 min (42 atoms, 49 k-points, 13 steps) and 2.8 h (84 atoms, 25 k-points, 11 steps) on 32 vCPUs (AMD EPYC).", "r²SCAN relaxation in a fixed cell, 5 runs (spin-polarised, cell with vacuum): from 10 min (42 atoms, 49 k-points, 10 steps) to 63 min (84 atoms, 25 k-points, 6 steps) on 16 vCPUs, summing to 2.8 h.", "r²SCAN single point, 13 runs (spin-polarised): from 69 s (14 atoms, 1,400 k-points) to 57 min (84 atoms, 49 k-points, cell with vacuum) on 16 vCPUs, summing to 2.6 h.", "r²SCAN single point with band energies (84 atoms, 49 k-points, bands at 16 k-points, spin-polarised, cell with vacuum): 52 min on 16 vCPUs (Intel Xeon).", "Together these used 220 vCPU-hours.", "These runs were for 7 cuts of its faces together."]}}